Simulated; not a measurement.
{"formula": "Pb2Mn2CrO9", "space_group": "P-1", "property": "Bader charges", "method": {"name": "r²SCAN+U (U = 1.7 eV on Mn and 1 eV on Cr), with Bader's analysis of the density", "program": "our DFT code", "known_error": "In our tests on over 100 crystals, our DFT code's and VASP's mean charges of an element differed by 0.01 e in the median, and by about 0.3 e at most, in perchlorates, where our DFT code's match a calculation with all the electrons."}, "notes": ["Sites are numbered by element in the order of the structure's list, and are given only where an element's atoms differ by 0.05 e or more.", "A Bader charge is not an oxidation state: in a salt it's usually smaller, and in an alloy it also counts how the atoms share the space.", "Our own script averages the atoms' charges, and gives any maximum of the density on a bond between two like atoms of a non-metal or metalloid to those atoms.", "The values leave out spin–orbit coupling.", "The remaining notes are on the crystal's structure and ground state.", "In our tests on oxides, the gap in r²SCAN with a U missed measured ones by 0.5 eV on average, and was about as often too wide as too narrow.", "r²SCAN+U can choose the wrong magnetic order, or give one to a crystal that really has none."], "caution": "The crystal's structure or ground state is in some doubt; see the notes after the results.", "values": {"mean_charges_e": {"Pb": 1.55, "Mn": 1.99, "Cr": 2.17, "O": -1.03}, "charges_of_unlike_sites_e": {"O1": -0.99, "O2": -1.1, "O3": -1.07, "O4": -0.92, "O5": -1.11, "O6": -1.12, "O7": -0.9, "O8": -0.99, "O9": -1.06}, "mean_basin_volumes_Å3": {"Pb": 20.8, "Mn": 6.8, "Cr": 7.1, "O": 13.5}}, "structure": {"cell": {"a": 5.018, "b": 7.582, "c": 10.391, "alpha": 91.49, "beta": 98.96, "gamma": 109.28}, "sites": [["Pb", "2i", -0.0114, 0.1072, 0.3231], ["Pb", "2i", 0.4004, 0.4626, 0.7613], ["Mn", "2i", 0.0983, 0.6955, -0.0015], ["Mn", "2i", 0.3034, 0.1055, 0.0065], ["Cr", "2i", 0.3115, 0.7348, 0.4511], ["O", "2i", 0.0509, 0.8268, 0.4353], ["O", "2i", 0.0548, 0.9066, 0.0958], ["O", "2i", 0.0792, 0.4859, 0.8963], ["O", "2i", 0.1906, 0.5146, 0.3946], ["O", "2i", 0.2412, 0.2867, 0.1091], ["O", "2i", 0.3295, 0.8904, 0.9028], ["O", "2i", 0.4528, 0.1525, 0.6347], ["O", "2i", 0.4546, 0.7618, 0.6088], ["O", "2i", 0.4677, 0.7283, 0.0897]], "relaxed_in": "r²SCAN+U (U = 1.7 eV on Mn and 1 eV on Cr)", "starting_structure": "a measured one from the Crystallography Open Database"}, "ground_state": {"method": "r²SCAN+U", "program": "our DFT code", "energy_above_hull_meV_per_atom": 0, "magnetic_order": "ferromagnetic", "kind_of_order_is_decided_in_this_method": false}, "notes_on_the_results": {"notes": ["The remaining notes are on the crystal's structure and ground state.", "The magnetic order is undecided, since the lowest states are too close to rank with confidence.", "The gap depends on the order: in r²SCAN+U and on the same k-points, another state, with opposed spins and no net moment, has a gap that is 0.27 eV wider."]}, "run_times": {"this_property": ["Our DFT code, r²SCAN+U single point with Bader charges (28 atoms, 112 k-points, spin-polarised): 2.5 min on 16 vCPUs (AMD EPYC)."]}}